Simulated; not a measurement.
{"material": "amorphous SiO₂/largely crystalline HfO₂ with an oxide layer of Tl, at 10.9×10¹⁴ cations/cm²", "family": "thinner and thicker dipole layers between amorphous silica and largely crystalline hafnia", "design": {"dopant": "Tl", "codopant": null, "share": 50, "cations": 12}, "added_cations_1e14_per_cm2": {"Tl": 10.88}, "method": "Learned potentials made this structure. NEP89 quenched the two films, and PET-MAD relaxed them, and then, with every mass set to 25 u, melted the middle of the stack at 5000 K, held it at 3200 K for 4.5 ps, cooled it to 1400 K in 9 ps and then to 100 K, and relaxed it. r²SCAN at 500 eV (PAW, Γ point, dipole correction) then relaxed it for up to 12 steps, towards 0.12 eV/Å. Atoms tagged 0 stayed where the potentials put them, and those tagged 2 moved as one body. The undoped stacks' and crystalline oxides' values were calculated beforehand in the DFT code, with the same PAW files. A threshold shift is the vacuum step of a blank, which is the same stack with a layer of HfO₂, less this stack's. The blank's layer has as many cations as this one. What HSE06 adds to the blank is taken from a blank with eight. No cell was tested for whether bonds still join the silica to the hafnia.", "check_against_measurements": "At this dose the method failed its check. With La, Al and Y, mean shifts from the blank were 0.37 V off, where predicting no shift gives 0.29, though the three came out in the measured order. From the stack with no layer, which wasn't the check's zero, they were 0.20 V off. The measured values were interpolated or scaled from other doses, and the other elements and quantities are unchecked at this one. No measured shift was compared for Tl.", "limits": "There is no silicon channel, gate metal or fixed charge, and the layer was put at the interface by hand. The potentials have no explicit long-range electrostatics. PET-MAD's energies favour large dipoles more than r²SCAN's do, so it probably exaggerates differences between layers. The slab's free faces can set its gap. The melt's height is fixed by an assumed volume for each oxide, which the added thickness mostly repeats.", "note": "This is one small glass. Its step scatters from glass to glass by 0.6 to 1.2 V, depending on the layer, so only the mean of many is a prediction. A state's shares are as the DFT code divides it among the atoms, and another division would give other shares.", "zero_of_the_shifts": "The blank only adds HfO₂ to HfO₂, which should shift nothing, yet its vacuum step lies 0.41 ± 0.05 V from that of the stack with no layer, for an unknown cause. So the zero of these shifts is unsure by about that much, and those from the blank were mostly more negative than the measured ones.", "threshold_shift_of_all_cells_V": {"mean": -1.462, "standard_error": 0.076, "cells": 119, "mean_from_the_stack_with_no_layer": -1.042}, "r2SCAN": {"vacuum_step_hafnia_less_silica_eV": 0.181, "slab_gap_eV": 2.599, "highest_filled_state_shares": {"O": 0.53, "Si": 0.0, "Hf": 0.05, "Tl": 0.42}, "lowest_empty_state_shares": {"O": 0.54, "Si": 0.39, "Hf": 0.0, "Tl": 0.08}, "threshold_shift_V": -0.925, "largest_force_left_eV_per_angstrom": 0.068, "dopants": {"Tl": {"effective_coordination_number": 3.57, "oxygen_bond_angstrom": 2.631, "share_of_its_oxygens_on_Si": 0.56, "share_of_its_oxygens_on_Hf": 0.61}}, "Si_O_Si_bridges": 43, "oxygens_on_one_Si": 10, "O_O_bonds": 0}, "structure_from_the_learned_potentials": {"cell_angstrom": [10.5, 10.5, 30.0], "elements": "O O O Si O Si O Si O O O Si Si O Si O Si O O Si O O O Si Si O O O Si Si O Si O Si O Si O Si O Si O O Si O Si O O O O Si O O O O O O O O O O Si O Si O Si O O O O O Si O Hf Hf O Hf O O O O O O Hf O Hf Hf O Hf O Hf O O O O O Hf Hf Hf O O Hf O Hf O O O O Hf Hf O O O Hf O O O Hf O O Hf O O O Hf O O O O O O Hf O Hf O O O Hf O O Hf O O Hf O O Tl Tl Tl Tl Tl O Tl O Tl Tl Tl O O O Tl Tl Tl", "tags": "111010011010001111101001000000111001010101100100101101010011110010001110222112122122121111221112111212121121212122121122212221212111212212121221111111111111111111", "positions_angstrom": [[2.702, 5.887, 9.868], [3.741, 1.529, 11.202], [3.726, 0.03, 9.1], [3.048, 6.274, 8.321], [5.814, 5.924, 9.663], [3.704, 4.766, 5.856], [3.866, 1.414, 7.366], [3.114, 10.499, 11.238], [8.891, 10.485, 12.108], [5.513, 8.206, 5.241], [6.504, 5.24, 11.962], [8.765, 9.824, 6.174], [5.03, 0.634, 8.183], [2.208, 0.648, 5.417], [2.799, 9.821, 14.239], [4.282, 9.373, 11.332], [5.635, 7.276, 8.832], [6.554, 0.098, 11.067], [8.462, 1.34, 9.724], [8.962, 6.721, 6.365], [1.81, 8.552, 14.461], [8.94, 5.704, 7.645], [10.147, 10.12, 5.329], [2.905, 5.643, 11.504], [7.987, 1.631, 8.16], [7.657, 6.452, 5.394], [0.04, 3.918, 8.802], [5.44, 9.821, 7.292], [5.764, 9.775, 5.685], [8.961, 4.293, 8.441], [2.434, 10.456, 12.732], [5.855, 9.151, 11.071], [1.158, 1.502, 8.623], [3.611, 1.467, 5.766], [2.461, 5.691, 5.253], [5.696, 6.567, 12.559], [8.666, 0.412, 7.364], [7.904, 1.052, 11.282], [1.766, 6.825, 7.5], [1.977, 0.115, 8.709], [6.324, 6.992, 7.438], [7.929, 4.382, 9.741], [3.816, 3.063, 10.651], [6.371, 1.542, 8.233], [6.106, 6.777, 5.833], [9.49, 8.706, 14.238], [8.414, 3.063, 7.511], [5.112, 5.533, 5.43], [1.787, 10.069, 10.26], [1.471, 6.856, 5.891], [6.229, 8.57, 9.584], [2.065, 0.33, 15.323], [4.819, 0.511, 5.089], [3.462, 4.117, 11.811], [8.879, 8.308, 6.77], [5.374, 3.419, 10.213], [3.632, 4.993, 7.476], [3.628, 3.132, 5.443], [1.554, 5.837, 12.293], [0.582, 2.669, 11.07], [8.716, 10.082, 13.753], [6.387, 7.98, 12.052], [1.202, 9.896, 5.836], [1.726, 8.403, 5.356], [6.442, 4.647, 10.427], [1.096, 9.805, 7.44], [4.09, 7.516, 8.519], [7.354, 10.024, 5.357], [7.556, 2.342, 12.107], [2.691, 3.237, 9.496], [1.076, 2.858, 9.583], [10.402, 6.494, 5.623], [4.131, 9.4, 24.477], [9.388, 9.395, 24.489], [5.278, 0.647, 24.911], [2.865, 9.463, 20.791], [1.573, 2.061, 18.944], [0.351, 2.395, 23.092], [10.404, 0.232, 17.28], [5.603, 5.899, 23.092], [5.274, 4.15, 24.906], [4.761, 8.096, 16.702], [4.127, 5.896, 24.476], [8.134, 2.395, 22.906], [5.907, 8.489, 15.174], [1.469, 0.647, 23.374], [4.487, 5.742, 19.444], [0.333, 9.606, 15.701], [5.216, 4.173, 16.948], [2.971, 6.214, 20.61], [0.354, 9.397, 23.094], [8.129, 5.899, 22.905], [3.978, 0.744, 20.691], [6.626, 2.398, 19.303], [6.789, 0.588, 21.26], [1.464, 7.646, 23.37], [8.384, 2.472, 20.601], [5.447, 2.094, 20.865], [5.857, 6.676, 14.163], [2.838, 0.652, 24.849], [0.133, 0.583, 19.271], [0.031, 7.641, 24.904], [8.22, 5.795, 20.67], [5.273, 7.647, 24.907], [1.707, 9.552, 19.129], [9.335, 0.709, 20.985], [8.092, 0.647, 24.867], [0.522, 7.838, 18.965], [4.128, 2.396, 24.479], [9.679, 6.649, 19.771], [2.876, 5.893, 22.887], [7.334, 7.671, 21.253], [1.465, 4.145, 23.372], [2.882, 9.408, 22.889], [9.359, 4.126, 20.813], [5.609, 9.4, 23.097], [2.425, 2.43, 20.66], [1.887, 4.271, 21.203], [2.834, 4.148, 24.845], [9.386, 2.393, 24.488], [0.349, 5.894, 23.088], [4.388, 9.698, 14.381], [8.088, 7.648, 24.862], [6.719, 4.148, 23.388], [0.03, 4.144, 24.906], [4.133, 3.208, 19.89], [2.881, 2.395, 22.888], [1.556, 7.777, 21.224], [2.834, 7.649, 24.839], [1.46, 0.676, 21.256], [8.105, 9.514, 20.832], [6.672, 3.901, 21.297], [9.383, 5.893, 24.488], [0.246, 8.003, 16.978], [8.088, 4.146, 24.862], [8.137, 9.405, 22.906], [5.665, 4.344, 18.799], [0.035, 0.644, 24.909], [4.075, 7.973, 20.64], [6.723, 0.648, 23.391], [4.163, 6.568, 12.035], [5.608, 2.397, 23.098], [6.718, 7.648, 23.389], [9.31, 2.111, 18.867], [1.902, 6.396, 18.95], [5.75, 1.61, 13.67], [0.088, 4.269, 18.341], [9.801, 4.49, 12.152], [6.734, 4.293, 15.227], [9.51, 9.047, 9.76], [9.65, 0.612, 14.621], [8.086, 1.158, 16.846], [7.131, 10.052, 14.095], [0.617, 7.989, 12.346], [3.482, 1.342, 17.236], [1.033, 2.208, 13.669], [7.308, 5.429, 18.954], [7.438, 8.478, 16.386], [9.481, 9.26, 19.44], [8.908, 6.712, 16.002], [3.219, 6.158, 16.631], [6.1, 8.426, 18.54]]}, "structure_after_r2SCAN": {"cell_angstrom": [10.5, 10.5, 30.0], "elements": "O O O Si O Si O Si O O O Si Si O Si O Si O O Si O O O Si Si O O O Si Si O Si O Si O Si O Si O Si O O Si O Si O O O O Si O O O O O O O O O O Si O Si O Si O O O O O Si O Hf Hf O Hf O O O O O O Hf O Hf Hf O Hf O Hf O O O O O Hf Hf Hf O O Hf O Hf O O O O Hf Hf O O O Hf O O O Hf O O Hf O O O Hf O O O O O O Hf O Hf O O O Hf O O Hf O O Hf O O Tl Tl Tl Tl Tl O Tl O Tl Tl Tl O O O Tl Tl Tl", "tags": "111010011010001111101001000000111001010101100100101101010011110010001110222112122122121111221112111212121121212122121122212221212111212212121221111111111111111111", "positions_angstrom": [[2.713, 5.905, 9.877], [3.778, 1.548, 11.125], [3.72, 0.035, 9.095], [3.048, 6.274, 8.321], [5.828, 5.951, 9.668], [3.704, 4.766, 5.856], [3.866, 1.414, 7.366], [3.137, 10.522, 11.158], [8.912, 10.526, 11.981], [5.513, 8.206, 5.241], [6.54, 5.275, 11.959], [8.765, 9.824, 6.174], [5.03, 0.634, 8.183], [2.208, 0.648, 5.417], [2.856, 9.856, 14.125], [4.292, 9.383, 11.276], [5.638, 7.292, 8.831], [6.546, 0.15, 10.999], [8.486, 1.392, 9.696], [8.962, 6.721, 6.365], [1.878, 8.576, 14.324], [8.94, 5.704, 7.645], [10.147, 10.12, 5.329], [2.931, 5.659, 11.52], [7.987, 1.631, 8.16], [7.657, 6.452, 5.394], [0.04, 3.918, 8.802], [5.44, 9.821, 7.292], [5.764, 9.775, 5.685], [8.961, 4.293, 8.441], [2.46, 10.513, 12.647], [5.869, 9.19, 11.035], [1.181, 1.526, 8.582], [3.611, 1.467, 5.766], [2.461, 5.691, 5.253], [5.742, 6.61, 12.558], [8.666, 0.412, 7.364], [7.898, 1.098, 11.223], [1.766, 6.825, 7.5], [1.968, 0.126, 8.688], [6.324, 6.992, 7.438], [7.939, 4.408, 9.738], [3.825, 3.09, 10.616], [6.371, 1.542, 8.233], [6.106, 6.777, 5.833], [9.523, 8.798, 14.082], [8.414, 3.063, 7.511], [5.112, 5.533, 5.43], [1.775, 10.083, 10.226], [1.471, 6.856, 5.891], [6.235, 8.598, 9.551], [2.123, 0.353, 15.218], [4.819, 0.511, 5.089], [3.473, 4.124, 11.791], [8.879, 8.308, 6.77], [5.381, 3.46, 10.188], [3.632, 4.993, 7.476], [3.628, 3.132, 5.443], [1.593, 5.847, 12.326], [0.609, 2.63, 11.054], [8.753, 10.17, 13.629], [6.411, 8.021, 12.011], [1.202, 9.896, 5.836], [1.726, 8.403, 5.356], [6.454, 4.673, 10.429], [1.096, 9.805, 7.44], [4.09, 7.516, 8.519], [7.354, 10.024, 5.357], [7.576, 2.405, 12.034], [2.691, 3.269, 9.471], [1.084, 2.862, 9.571], [10.402, 6.494, 5.623], [4.268, 9.703, 24.171], [9.525, 9.698, 24.183], [5.415, 0.95, 24.605], [3.016, 9.782, 20.497], [1.722, 2.303, 18.635], [0.488, 2.698, 22.787], [10.425, 0.371, 17.056], [5.74, 6.202, 22.786], [5.411, 4.453, 24.6], [4.835, 8.306, 16.594], [4.264, 6.2, 24.171], [8.271, 2.699, 22.6], [6.018, 8.621, 15.074], [1.606, 0.95, 23.069], [4.694, 6.058, 19.192], [0.356, 9.674, 15.542], [5.453, 4.529, 16.632], [3.153, 6.48, 20.325], [0.491, 9.7, 22.788], [8.266, 6.202, 22.6], [4.12, 1.042, 20.371], [6.761, 2.708, 18.995], [6.931, 0.904, 20.956], [1.6, 7.949, 23.065], [8.526, 2.766, 20.297], [5.593, 2.403, 20.559], [5.958, 6.752, 14.149], [2.974, 0.955, 24.544], [0.256, 0.85, 19.004], [0.168, 7.945, 24.598], [8.362, 6.065, 20.378], [5.41, 7.951, 24.602], [1.906, 9.851, 18.798], [9.464, 1.012, 20.694], [8.229, 0.951, 24.562], [0.718, 8.074, 18.793], [4.265, 2.7, 24.173], [9.82, 6.858, 19.423], [3.014, 6.197, 22.582], [7.484, 7.954, 20.943], [1.602, 4.448, 23.066], [3.019, 9.711, 22.583], [9.505, 4.408, 20.545], [5.746, 9.703, 22.792], [2.571, 2.721, 20.343], [2.044, 4.561, 20.89], [2.971, 4.452, 24.539], [9.522, 2.696, 24.183], [0.486, 6.197, 22.783], [4.446, 9.752, 14.242], [8.225, 7.951, 24.556], [6.856, 4.451, 23.082], [0.168, 4.447, 24.601], [4.272, 3.507, 19.583], [3.018, 2.698, 22.582], [1.698, 8.074, 20.893], [2.972, 7.952, 24.534], [1.6, 0.962, 20.948], [8.24, 9.805, 20.553], [6.812, 4.215, 20.984], [9.52, 6.196, 24.182], [0.327, 8.132, 16.816], [8.224, 4.45, 24.556], [8.274, 9.708, 22.601], [5.82, 4.635, 18.498], [0.172, 0.948, 24.603], [4.219, 8.284, 20.354], [6.86, 0.952, 23.086], [4.204, 6.57, 12.046], [5.745, 2.701, 22.792], [6.855, 7.952, 23.083], [9.458, 2.385, 18.569], [2.09, 6.624, 18.677], [5.729, 1.733, 13.642], [0.299, 4.523, 18.048], [9.668, 4.324, 12.164], [7.094, 4.361, 15.096], [9.55, 9.001, 9.853], [9.679, 0.724, 14.461], [8.107, 1.216, 16.656], [7.162, 10.169, 13.946], [0.656, 7.952, 12.324], [3.568, 1.067, 17.208], [1.158, 2.296, 13.7], [7.471, 5.713, 18.645], [7.549, 8.744, 16.264], [9.7, 9.487, 19.287], [8.805, 6.806, 16.313], [3.302, 6.368, 16.306], [6.056, 8.746, 18.471]]}, "run_times": ["melt and quench of 2 cells with the learned potential PET-MAD, 64 runs (162 atoms): 2,665 to 5,609 s each on 4 vCPUs (AMD EPYC, Intel Xeon).", "r²SCAN relaxation, 119 runs (162 atoms): 107 to 829 s each on 16 vCPUs (AMD EPYC, Intel Xeon).", "HSE06 single point, 4 runs (162 atoms): 426 to 900 s each on 16 vCPUs (AMD EPYC, Intel Xeon)."]}